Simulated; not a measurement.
{"formula": "Na2Ti2As2O", "space_group": "I4/mmm", "property": "relaxed structure and ground state", "method": {"name": "BLYP", "program": "dft", "in_general": "The crystal is relaxed with density functional theory in a plane-wave PAW code, using BLYP, a GGA functional, with spin. DFT starts from a learned potential's guess (PET-MAD or PET-OMat) where that lies near the starting structure, and from the starting structure too where the guess goes far. A few collinear magnetic orders are tried wherever a moment survives, and the relaxation keeps the starting symmetry unless such an order lowers it. All this is at 0 K, for perfectly ordered crystals, without zero-point energy, spin–orbit coupling, a Hubbard U or long-range dispersion forces.", "caveats": ["The ground state's runs didn't search the filling of the open d or f shell, so a state of lower energy, perhaps with a gap, may have been missed."]}, "caution": "Some of these results are doubtful; see the notes after them.", "structure": {"cell": {"a": 4.122, "c": 15.556}, "sites": [["Na", "4e", 0, 0, 0.1816], ["Ti", "4c", 0, 0.5, 0], ["As", "4e", 0, 0, 0.3818], ["O", "2a", 0, 0, 0]], "relaxed_in": "BLYP", "starting_structure": "a calculated one from the Materials Project", "before_relaxation": {"space_group": "I4/mmm", "cell": {"a": 4.07, "c": 15.477}, "sites": [["Na", "4e", 0, 0, 0.182], ["Ti", "4c", 0, 0.5, 0], ["As", "4e", 0, 0, 0.3825], ["O", "2a", 0, 0, 0]]}}, "values": {"volume_Å3_per_atom": 18.88, "density_g_per_cm3": 3.86, "formation_energy_eV_per_atom": -1.299, "band_gap_eV": 0.0, "magnetic_order": "antiferromagnetic", "net_spin_moment_μB_per_formula_unit": 0.0, "largest_atomic_spin_moment_μB": 0.33}, "notes_on_the_results": {"notes": ["Relaxed Na₂Ti₂As₂O: space group I4/mmm, 7 atoms in the primitive cell, 18.88 Å³ per atom, 3.86 g/cm³", "Neighbours: Na has 1 O at 2.82 Å and 5 As (4 at 3.08 and 1 at 3.11 Å) [NaOAs₅ octahedron, angles 71 to 109°]. Ti has 2 O at 2.06 Å (180° apart), 4 As at 2.76 Å and 4 Ti at 2.91 Å [TiO₂As₄ octahedron, angles 83 to 97°]. As has 4 Ti at 2.76 Å and 5 Na (4 at 3.08 and 1 at 3.11 Å). O has 4 Ti at 2.06 Å and 2 Na at 2.82 Å. The shortest Na–Ti distance is 3.50 Å and Na–Na 3.61 Å.", "Formation energy: −1.299 eV per atom, from bcc Na (space group Im-3m), hcp Ti (space group P6_3/mmc), grey As (space group R-3m) and O₂ molecules.", "Magnetism: antiferromagnetic, with no net moment. Spins are opposed in half of the Ti–Ti pairs at 2.91 Å and in half at 4.12 Å. The pairs that O bridges at over 140° are Ti–O–Ti at 4.12 Å (180°), all opposed. The moments within atomic spheres, whose radii are about 0.4 of each atom's shortest bond and so grow with it, are Ti ±0.33 μB.", "This is the lowest state found from nine collinear starts. On the structure relaxed from parallel spins, rougher runs with fewer k-points give the states these energies in meV per Ti, by the share of Ti–Ti pairs that are opposed: this order (half at 2.91 Å, half at 4.12 Å and half at 7.79 Å), −9.1; parallel, 0; no moments, +1.3; none at 2.91 Å, none at 4.12 Å and all at 7.79 Å, +2.0. With each relaxed and with the full k-points, this state lies 10.5 meV per Ti below parallel spins.", "This order shifts atoms by up to 0.01 Å, which is averaged out in the structure above.", "Band gap (BLYP): none, or under 0.05 eV, as the valence and conduction bands touch or nearly do. The density of states at the Fermi level, averaged over about 0.1 eV, is 0.17 per eV per atom."]}, "run_times": {"this_calculation": ["The learned potential PET-MAD, first guess at the structure, which DFT may not use (7 atoms): 23 s on 4 vCPUs (AMD EPYC).", "BLYP single point, 16 runs: from 5 s (7 atoms, 64 k-points, spin-polarised) to 27 s (7 atoms, 800 k-points, spin-polarised) on 4 vCPUs, summing to 3.3 min.", "BLYP single point, 7 runs (spin-polarised): from 6 s (14 atoms, 400 k-points) to 27 s (28 atoms, 200 k-points) on 16 vCPUs, summing to 88 s.", "BLYP relaxation, 2 runs (7 atoms): 13 s (800 k-points, 4 steps) and 34 s (400 k-points, spin-polarised, 6 steps) on 4 vCPUs (Intel Xeon).", "BLYP relaxation, 2 runs (spin-polarised, 4 steps): 11 s (7 atoms, 800 k-points) and 23 s (28 atoms, 100 k-points) on 16 vCPUs (AMD EPYC).", "BLYP single point (7 atoms, 243 k-points, spin-polarised, light settings): 64 s on 4 vCPUs (Intel Xeon).", "BLYP single point with band energies, 2 runs (28 atoms, 200 k-points, spin-polarised): 40 s (bands at 51 k-points) and 96 s (bands at 108 k-points) on 16 vCPUs.", "Together these used 91 vCPU-minutes."]}}